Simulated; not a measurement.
{"formula": "La2Zn7Al", "space_group": "P-4m2", "property": "Bader charges", "method": {"name": "r²SCAN, with Bader's analysis of the density", "program": "our DFT code", "known_error": "In our tests on over 100 crystals, our DFT code's and VASP's mean charges of an element differed by 0.01 e in the median, and by about 0.3 e at most, in perchlorates, where our DFT code's match a calculation with all the electrons."}, "notes": ["Sites are numbered by element in the order of the structure's list, and are given only where an element's atoms differ by 0.05 e or more.", "A Bader charge is not an oxidation state: in a salt it's usually smaller, and in an alloy it also counts how the atoms share the space.", "Our own script averages the atoms' charges, and gives any maximum of the density on a bond between two like atoms of a non-metal or metalloid to those atoms.", "Electrons between the atoms, as in an electride, count as an atom's unless the density has a maximum there."], "values": {"mean_charges_e": {"La": 1.49, "Zn": -0.52, "Al": 0.63}, "charges_of_unlike_sites_e": {"Zn1": -0.3, "Zn2": -0.29, "Zn3": -0.31, "Zn4": -0.9, "Zn5": -0.46}, "mean_basin_volumes_Å3": {"La": 23.1, "Zn": 19.1, "Al": 15.2}}, "structure": {"cell": {"a": 4.309, "c": 10.492}, "sites": [["La", "2g", 0, 0.5, 0.2462], ["Zn", "1a", 0, 0, 0], ["Zn", "1b", 0.5, 0.5, 0], ["Zn", "1c", 0.5, 0.5, 0.5], ["Zn", "2g", 0, 0.5, 0.6342], ["Zn", "2g", 0, 0.5, 0.8717], ["Al", "1d", 0, 0, 0.5]], "relaxed_in": "r²SCAN", "starting_structure": "a calculated one from the Alexandria database"}, "ground_state": {"method": "r²SCAN", "program": "our DFT code", "energy_above_hull_meV_per_atom": 5, "magnetic_order": "none"}, "run_times": {"this_property": ["Our DFT code, r²SCAN single point with Bader charges (10 atoms, 432 k-points): 42 s on 4 vCPUs (AMD EPYC)."]}}